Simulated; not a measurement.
{"formula": "LiMoRuGa", "space_group": "F-43m", "property": "relaxed structure and formation energy", "method": {"name": "r²SCAN", "program": "dft", "known_error": "On alloys and other crystals with few anions or none in our tests, it missed measured formation enthalpies by 0.05 eV per atom and volumes by 1.5% on average. Its competing phases and elements may have used any of our builds. Put on one zero, their energies agreed within 0.13 meV per atom in nine of ten, but about one magnetic run in fifty ended in another state."}, "notes": ["A learned potential took the relaxation's first steps, and DFT finished it. No distortion of lower symmetry was looked for, except any that an order of spins or orbitals brings, so the crystal may be unstable against one.", "The hull is built from a list of measured and predicted phases of these elements, in the same method. Most of those were relaxed by a learned potential and then loosely by DFT, which in a few left the potential's cell as it was.", "In our tests the cohesive energies of 22 transition metals missed by 0.4 eV per atom on average, and a compound carries its elements' errors in proportion.", "The states at the Fermi level are averaged over about 0.1 eV.", "Our list of phases has no other structure of this formula, so none was compared."], "values": {"formation_energy_eV_per_atom": -0.26, "energy_above_hull_meV_per_atom": 0, "cohesive_energy_eV_per_atom": 4.35, "band_gap_eV": 0.0, "states_at_fermi_level_per_eV_per_atom": 0.05, "unenhanced_sommerfeld_coefficient_mJ_per_K2_per_mol_of_atoms": 0.13, "density_g_per_cm3": 8.4, "volume_Å3_per_atom": 13.53, "magnetic_order": "none", "dimensions_of_bonding": 3, "is_polar": false, "nearest_neighbours_Å": {"Li–Mo": 2.6, "Mo–Ru": 2.6, "Ru–Ga": 2.6}, "neighbours": {"Li": "4 Mo at 2.60 Å, 4 Ga at 2.60 Å and 6 Ru at 3.00 Å", "Mo": "4 Ru at 2.60 Å, 4 Li at 2.60 Å and 6 Ga at 3.00 Å", "Ru": "4 Mo at 2.60 Å, 4 Ga at 2.60 Å and 6 Li at 3.00 Å", "Ga": "4 Ru at 2.60 Å, 4 Li at 2.60 Å and 6 Mo at 3.00 Å"}, "lowest_mixture_of_other_formulas": [{"formula": "Li2Ga", "space_group": "Cmcm", "share_of_atoms": 0.375, "formation_energy_eV_per_atom": -0.323, "structure_is_from": "the Materials Project"}, {"formula": "MoRu4Ga3", "space_group": "I4/mmm", "share_of_atoms": 0.333, "formation_energy_eV_per_atom": -0.337, "structure_is_from": "Alexandria"}, {"formula": "Mo", "share_of_atoms": 0.181}, {"formula": "MoRu3", "space_group": "P6_3/mmc", "share_of_atoms": 0.111, "formation_energy_eV_per_atom": -0.05, "structure_is_from": "the Materials Project"}], "energy_above_that_mixture_meV_per_atom": -21}, "structure": {"cell": {"a": 6.005}, "sites": [["Li", "4a", 0, 0, 0], ["Mo", "4c", 0.25, 0.25, 0.25], ["Ru", "4b", 0.5, 0.5, 0.5], ["Ga", "4d", 0.75, 0.75, 0.75]], "relaxed_in": "r²SCAN", "before_relaxation": {"source": "a calculated one from the Open Quantum Materials Database", "space_group": "F-43m", "cell": {"a": 6.039}, "sites": [["Li", "4a", 0, 0, 0], ["Mo", "4c", 0.25, 0.25, 0.25], ["Ru", "4b", 0.5, 0.5, 0.5], ["Ga", "4d", 0.75, 0.75, 0.75]]}}, "notes_on_the_results": {"notes": ["The formation energy is relative to bcc Li, bcc Mo, hcp Ru and α-Ga.", "No lower state came from starting with parallel spins.", "It has no gap, as the valence and conduction bands overlap, by at least 0.51 eV."]}, "run_times": {"relaxation_and_ground_state": ["The learned potential PET-MAD, first guess at the structure, which DFT may not use (4 atoms): 13 s on 4 vCPUs (Intel Xeon).", "r²SCAN single point, 4 runs (4 atoms): from 3 s (9×9×9 k-mesh, light settings) to 4 s (9×9×9 k-mesh, spin-polarised, light settings) on 4 vCPUs (AMD EPYC), summing to 15 s.", "r²SCAN relaxation, 2 runs (4 atoms): 5 s (9×9×9 k-mesh, 5 steps) and 8 s (16×16×16 k-mesh, 2 steps) on 4 vCPUs (AMD EPYC).", "r²SCAN single point with band energies, 3 runs (4 atoms, 9×9×9 k-mesh): from 3 s (bands at 6 k-points) to 8 s (bands at 413 k-points) on 4 vCPUs (AMD EPYC), summing to 16 s.", "Together these used 3.8 vCPU-minutes."]}}